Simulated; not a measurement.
{"formula": "Sc5O2", "space_group": "C2/c", "property": "surface energy and work function", "of": {"face": "(5 1 0)", "termination": "O, with 5 Sc at 1.09 Å beneath it as cut"}, "method": {"name": "r²SCAN on a slab", "program": "dft", "known_error": "In our r²SCAN tests on four faces of Fe and Ni, work functions were 0.25 to 1.0 eV too low, and Fe's mean surface energy matched measurement; other magnets' are untested."}, "notes": ["The slab was started in the crystal's magnetic order, and no other was tried at the face.", "The surface stress is rough: in our test on one face of a metal, it went from 0.8 to 1.9 N/m with the mesh and the thickness.", "The cut isn't flat, but goes round some atoms.", "The cut breaks 36.7 Sc–Sc (3.09 to 3.41 Å) and 10.5 Sc–O (2.20 to 2.26 Å) bonds per nm², for the two new faces together.", "The slab is bare and stoichiometric. A learned potential (PET-OMat) chose its cut and starting positions, from which r²SCAN relaxed it. A reconstruction may have been missed, and no other thickness was tried.", "The remaining notes are on the crystal's structure and ground state.", "r²SCAN can give a metal moments that are too large, or that the real one lacks, and can choose the wrong order."], "caution": "Some of these results are doubtful; see the notes after them.", "structure": {"cell": {"a": 14.182, "b": 5.508, "c": 6.204, "beta": 105.04}, "sites": [["Sc", "4e", 0, 0.0914, 0.25], ["Sc", "8f", 0.1009, 0.4248, 0.9703], ["Sc", "8f", 0.2021, 0.0725, 0.6399], ["O", "8f", 0.1529, 0.2435, 0.3087]], "relaxed_in": "r²SCAN", "starting_structure": "a calculated one from the Alexandria database", "slab": {"atoms": 70, "thickness_A": 12.3, "surface_cell": {"a": 6.2, "b": 15.49, "gamma": 96.8}}}, "values": {"surface_energy_J_per_m2": 1.17, "work_function_eV": 3.38, "tensile_surface_stress_averaged_over_directions_N_per_m": 0.3, "outer_atoms_move_out_from_slab_middle_A": {"O": -1.61}}, "ground_state": {"method": "r²SCAN", "program": "dft", "energy_above_hull_meV_per_atom": 47, "magnetic_order": "antiferromagnetic"}, "notes_on_the_results": {"notes": ["Relaxing forms new Sc–O bonds of 2.26 Å in place of severed ones.", "It moves O atoms by up to 1.6 Å, so the values are of a face that has rearranged, and may no longer end as it was cut.", "The final run, on a finer mesh than the relaxation's, leaves forces of up to 0.09 eV/Å, so the moves are rough.", "The remaining notes are on the crystal's structure and ground state.", "Against the structure on which the magnetic orders were first compared, the lowest one's relaxation strains the crystal by up to 1.4% and shifts atoms by up to 0.07 Å.", "The ground state's bands, in r²SCAN, touch or overlap only slightly, and that functional can close a real gap."]}, "run_times": {"this_property": ["The learned potential PET-OMat, first guess at the structure, which DFT may not use (14 atoms): 7 s on 4 vCPUs (AMD EPYC).", "The learned potential PET-OMat, screening and relaxations of candidate slabs, 7 runs: from 10 s (at most 96 atoms) to 2.8 min (at most 96 atoms, 17 faces) on 16 vCPUs, summing to 8.2 min.", "r²SCAN relaxation in a fixed cell, 3 runs (spin-polarised, cell with vacuum): from 8.8 min (98 atoms, 10 k-points, 6 steps) to 12 min (98 atoms, 14 k-points, 5 steps) on 16 vCPUs (AMD EPYC), summing to 32 min.", "r²SCAN single point, 5 runs (spin-polarised): from 2.6 min (14 atoms, 1,200 k-points) to 31 min (98 atoms, 30 k-points, cell with vacuum) on 16 vCPUs (AMD EPYC), summing to 69 min.", "r²SCAN single point (14 atoms, 972 k-points, spin-polarised): 7 s on one H100 GPU.", "Together these used 29 vCPU-hours and 7 s of an H100.", "These runs were for 3 cuts of its faces together."]}}